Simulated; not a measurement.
{"property": "migration barrier of a dopant or an impurity", "host": "Si2N2O", "host_structure": "orthorhombic", "guest": "H", "defect": "interstitial H", "charge": 1, "unpaired_electrons": 0, "choice_of_charge": "A rough first look in r²SCAN tried the charges +1 and −1. This one was taken as the lowest of those over part of the gap. It needn't be the stable one at a given Fermi level.", "definition": "The highest point of the lowest path that was found on which the guest can travel without end in at least one direction, counted from the defect's lowest form (a form is a relaxed local minimum), at a fixed charge and spin. As for diffusion in equilibrium, the path needn't pass through that form, though a guest that starts there has to get out of it first. The guest may take a host atom's site while that atom stays beside it (within 3.3 Å for the lowest form, unless the path has a lower one, and about 4.7 Å on the way, or 0.3 Å more in the larger cell). It leaves out the energy to form the defect, and any trapping at others.", "method": "Plane-wave PAW DFT in our DFT code, on the host's r²SCAN lattice, with the supercell fixed and all atoms free. Forms were relaxed from many starts and joined by climbing-image elastic bands, in r²SCAN at 420 eV, in 80 sites with one mean-value k-point. The search then went on from its low forms and hops in 240 sites with the Γ point. In all it took 92 relaxations and 59 bands in r²SCAN. r²SCAN's barrier is from single points on the deciding structures, at 520 eV with one mean-value k-point. HSE06's adds to each of those the change from r²SCAN to HSE06 in the 80-site cell, where both relaxed the forms and the bands. HSE06 had no search of its own. The barrier has no spin polarisation. Single points at 420 eV, with the searches' k-points, then tested the lowest form and the highest saddle against r²SCAN's triplet and, if that lay under 2.5 eV above, against a start with opposite spins. Warnings about magnetism can come from those. A charged cell has a uniform background, and no correction, which would nearly cancel in a barrier. There is no zero-point, thermal, spin–orbit or added dispersion term.", "known_errors": "Against measured barriers of interstitials, r²SCAN missed 13 in covalent semiconductors, mostly silicon, by 0.11 eV on average (at worst 0.75 too low); 5 of H, Li and He in TiO₂, SnO₂ and In₂O₃ by 0.42 eV on average (at worst 1.15 too low); and 10 loosely measured ones, most in nitrides, by 0.43 eV on average (at worst 1.15 too low). HSE06 did about as well. None was of a halogen or in HfO₂, ZrO₂ or Al₂O₃, and a measured barrier can include trapping or be along a harder direction. The search can miss a lower form or path. A second one, with other random starts and twice the effort, moved 3 of 97 barriers by over 0.1 eV. VASP, on the same structures, came within 0.02 eV of 18 r²SCAN barriers of closed-shell defects in hosts with a gap, on average, and 0.11 at worst.", "migration_barrier_eV": {"r2SCAN": 1.61, "HSE06": 1.59}, "r2SCAN_barrier_is_for_travel": "along [0 0 1]", "directions": {"about": "These are r²SCAN's as relaxed, and those by extent count from form A. Directions and planes are in the conventional cell, and stand for their equivalents, which together may span more dimensions than one path does. All but the lowest had a lighter search, and so are upper bounds.", "r2SCAN_barriers_by_extent_of_travel_eV": {"along [0 0 1]": 1.61, "within the (1 0 0) plane": 1.65, "in all three dimensions": 2.23}}, "path": {"about": "Structures and energies here are r²SCAN's as relaxed, before the final single points, and energies count from form A. A letter stands for all of a form's copies by symmetry, and a hop may be taken either way. Up to five of the lowest forms are listed, with those on the path. Other atoms than those named may lie well off their sites.", "forms": {"A": {"r2SCAN_energy_eV": 0.0, "is": "H between the sites. Nearest to the guest are 1 N at 1.03 Å."}, "B": {"r2SCAN_energy_eV": 0.25, "is": "H between the sites. Nearest to the guest are 1 N at 1.03 Å."}, "C": {"r2SCAN_energy_eV": 0.53, "is": "H between the sites. Nearest to the guest are 1 O at 0.97 Å."}}, "hops": [{"hop": 1, "between": ["A", "C"], "largest_moves": "H by 3.5 Å", "r2SCAN_energies_along_it_eV": [0.0, 0.53, 1.61, 1.17, 1.13, 1.09, 0.94, 0.73, 0.59, 0.53], "is_the_highest": true}, {"hop": 2, "between": ["A", "C"], "largest_moves": "H by 3.0 Å", "r2SCAN_energies_along_it_eV": [0.0, 0.44, 1.42, 0.95, 0.82, 0.72, 0.6, 0.53]}], "a_sequence_of_hops_that_repeats": [1, 2], "at_the_highest_saddle": "Nearest to the guest are 1 O at 1.22 Å, 1 N at 1.41 Å and 1 Si at 1.82 Å."}, "r2SCAN_as_relaxed_by_sites_in_the_supercell_eV": {"80": 1.64, "240": 1.61, "80, for the larger cell's form and saddle": 1.64}, "structures": {"about": "The cells are the host's r²SCAN ones. The atoms are those within 4.5 Å of the guest, in Å from it, as r²SCAN relaxed them. The saddle needn't lie beside the lowest form.", "space_group": "Cmc2_1 (36)", "conventional_cell_ang": [[8.884, 0.0, 0.0], [0.0, 5.501, 0.0], [0.0, 0.0, 4.856]], "supercell_ang": [[8.884, 11.003, 0.0], [8.884, -11.003, 0.0], [8.884, 0.0, -14.568]], "lowest_form": ["H 0.00 0.00 0.00", "N 0.90 -0.43 -0.28", "Si 0.68 -0.36 -2.10", "Si 2.05 0.79 0.47", "Si 0.67 -2.11 0.47", "O -0.89 -0.03 -2.24", "O -0.89 -2.36 0.19", "O -0.87 -0.06 2.56", "N 1.64 2.25 -0.32", "N 1.63 0.88 2.11", "N -2.80 -0.51 -0.32", "Si 0.70 -0.37 2.87", "N 1.08 -1.88 2.11", "Si -2.48 -0.37 -2.01", "Si -2.48 -2.04 0.43", "O -0.87 3.12 0.18", "N 1.64 0.87 -2.76", "N 1.08 -1.88 -2.75", "O 3.55 0.33 0.14", "Si 0.69 3.49 0.43", "N 1.65 -3.24 -0.33", "Si 2.01 2.40 -2.01", "Si -2.45 -0.37 2.85", "Si -3.75 0.73 0.43", "N -2.82 -1.89 2.10", "N -3.37 2.23 -0.33", "N -3.37 0.87 2.10", "Si 2.01 -3.13 -2.01", "Si 2.00 2.40 2.87", "Si -2.44 3.47 0.42", "N 1.07 3.63 2.11", "N -2.81 -1.89 -2.76", "N -3.39 0.87 -2.76"], "highest_saddle": ["H 0.00 0.00 0.00", "O 0.46 -1.11 0.21", "N -1.35 0.34 -0.25", "Si -1.21 -1.25 0.53", "Si -1.07 0.46 -2.00", "O 0.51 0.79 -2.15", "Si 2.15 -1.14 0.49", "N 2.51 0.34 -0.29", "O 0.50 0.76 2.64", "N -1.48 -1.07 2.18", "Si -2.36 1.59 0.50", "Si 2.11 0.47 -1.97", "Si -1.07 0.46 2.94", "N -2.00 -2.48 -0.28", "N -1.43 -1.06 -2.69", "N -1.99 1.70 2.17", "N 2.44 -1.05 2.16", "Si 2.08 0.47 2.92", "N -1.99 3.07 -0.27", "N -2.01 1.70 -2.70", "Si 3.41 1.59 0.49", "N 2.44 -1.05 -2.71", "N 2.91 -2.45 -0.28", "Si -2.37 -2.31 -1.97", "O 0.50 3.97 0.23", "N 3.00 1.70 2.16", "O -3.90 1.18 0.22", "N 3.01 3.08 -0.27", "N 3.01 1.72 -2.71", "Si -2.37 3.22 -1.95", "Si -2.40 -2.32 2.95", "Si -1.06 4.32 0.49"]}, "warnings_in_any_run_including_those_set_aside": {"cutoff_below_recommended": "The cutoff of 420 eV is below the recommended 500 eV.", "neb_end_point": "The first end point is at least 0.205 eV higher than another geometry on the same side of the energy maximum, so the barrier from this end point is underestimated.", "lost_moment": "An atom or the cell lost its initial magnetic moment."}, "run_times": ["a first look at one charge, with several r²SCAN relaxations side by side, in our DFT code (81 atoms): 94 s on 16 vCPUs (AMD EPYC).", "a stretch of the search, which is many r²SCAN relaxations and elastic bands, in our DFT code, 2 runs (81 to 241 atoms): 1,861 to 2,788 s each on 16 vCPUs (AMD EPYC).", "r²SCAN single point, in our DFT code, 2 runs (81 atoms): 12 to 18 s each on 16 vCPUs (AMD EPYC).", "r²SCAN single point, at the higher cutoff and on the finer mesh, in our DFT code, 4 runs (241 atoms): 37 to 42 s each on 16 vCPUs (AMD EPYC).", "relaxations in r²SCAN and then in HSE06, in our DFT code (81 atoms): 34 s on 16 vCPUs (AMD EPYC).", "elastic bands in r²SCAN and then in HSE06, with their ends' relaxations, in our DFT code, 3 runs (81 atoms): 172 to 332 s each on 16 vCPUs (AMD EPYC).", "HSE06 single point, in our DFT code (81 atoms): 81 s on 16 vCPUs (Intel Xeon).", "r²SCAN single points that test a closed shell against spin-polarised states, in our DFT code, 3 runs (81 to 241 atoms): 23 to 104 s each on 16 vCPUs (AMD EPYC)."]}